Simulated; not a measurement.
{"formula": "I", "space_group": "Cmce", "property": "the electronic and static permittivities, Born charges and optical vibrations at Γ", "method": {"name": "a repeat of the dielectric response, starting from the crystal as relaxed in r²SCAN+rVV10", "program": "VASP 6.6.1", "the_first_calculation_was_run_in": "r²SCAN+rVV10", "as_run": ["The electronic permittivity wasn't repeated. The second code's response to finite fields didn't converge."], "the_first_calculation_in_general": "Perturbation theory gives the electronic permittivity and, except in most magnets, the Born charges. Where it can't take the ground state's functional, another stands in. Harmonic vibrations give the ions' part. Against measurements, r²SCAN's electronic permittivity was typically 5% off (HSE06's 2%), at worst 31% high or 66% low, and the top frequency 3%. Across 120 crystals, r²SCAN's static permittivity was typically 4% off below 20, and 21% above. Our DFT code gives the electrons' response and force constants. A repeat uses VASP. Our own scripts take slopes where runs give only forces or Berry phases, impose symmetry and sum rules, find the modes, and apply Gonze and Lee's formulas."}, "caution": "Some of these results are doubtful; see the notes after them.", "values": {"static_permittivity": null, "lowest_optical_vibration_at_Γ_in_cm⁻¹": -34, "highest_vibration_at_Γ_without_the_longitudinal_shift_in_cm⁻¹": 174}, "structure": {"cell": {"a": 7.337, "b": 4.545, "c": 9.757}, "sites": [["I", "8f", 0, 0.1622, 0.1207]], "relaxed_in": "r²SCAN+rVV10", "starting_structure": "a measured one from the Crystallography Open Database"}, "notes_on_the_results": {"notes": ["The electronic permittivity wasn't repeated. The second code's response to finite fields didn't converge.", "VASP calculated the Born charges from Berry phases, and the vibrations at Γ from displacements, in r²SCAN+rVV10, for the crystal as our DFT code relaxed it.", "Born charges in e, as means over directions: I 0.00 (principal values −2.28, 0.00 and +2.28).", "Optical vibrations at Γ, without the longitudinal shift, in cm⁻¹: 34i*, 33, 40, 63, 67*, 82, 92, 160, 174. Those marked * are infrared-active.", "A vibration at Γ is imaginary, at 34i cm⁻¹, so in r²SCAN+rVV10 the crystal would distort, unless zero-point motion or heat holds it. The ions' response is given only at a minimum.", "VASP gives no static permittivity."], "on_the_method": {"caveats": ["A vibration at Γ is imaginary, at 34i cm⁻¹, so in r²SCAN+rVV10 the crystal would distort, unless zero-point motion or heat holds it."]}}, "run_times": {"this_calculation": ["VASP, r²SCAN+rVV10 finite-field permittivity and Born charges with their ground state, with its SCF unconverged (4 atoms, 196 k-points): 3.7 h on 16 vCPUs (AMD EPYC).", "VASP, r²SCAN+rVV10 single point with Berry-phase polarisation, 5 runs (4 atoms, 324 k-points): 81 s to 3.4 min each on 16 vCPUs, summing to 10 min.", "VASP, r²SCAN+rVV10 forces in one displaced cell for Γ phonons, 4 runs (4 atoms, 576 k-points): 2.6 to 4.3 min each on 16 vCPUs, summing to 15 min.", "Together these used 66 vCPU-hours."]}}